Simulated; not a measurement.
{"formula": "B6O", "space_group": "R-3m", "property": "the elastic constants, and the bulk, shear and Young's moduli", "method": {"name": "small strains, starting from the crystal as relaxed in r²SCAN", "program": "VASP 6.6.1", "run_in": "r²SCAN", "as_run": ["VASP strained the relaxed crystal, in r²SCAN."], "in_general": "The cell is strained slightly along each independent direction, its atoms are relaxed, and the elastic constants are read from the stresses, in the ground state's own method and magnetic order. The moduli are Hill's means for a dense polycrystal at 0 K. They say how a perfect crystal gives at first, and nothing of when it yields or breaks. Our DFT code, VASP or ABINIT gives the forces and stresses, and our own scripts fit the constants to them. Outside our DFT code they also relax the atoms, and they correct VASP's stress for its cutoff."}, "notes": ["VASP strained the relaxed crystal, in r²SCAN."], "values": {"bulk_modulus_in_GPa": 235, "shear_modulus_in_GPa": 220, "Young's_modulus_in_GPa": 503}, "structure": {"cell": {"a": 5.373, "c": 12.276}, "sites": [["B", "18h", 0.1104, 0.8896, 0.3874], ["B", "18h", 0.1582, 0.8418, 0.1404], ["O", "6c", 0, 0, 0.1219]], "relaxed_in": "r²SCAN", "starting_structure": "a measured one from the Crystallography Open Database"}, "notes_on_the_results": {"notes": ["Elastic constants in GPa (atoms relaxed under strains of about 1%, x along a and y in the plane of a and b): C₁₁ = 613, C₁₂ = 123, C₁₃ = 47.3, C₃₃ = 482, C₄₄ = 188, C₁₄ = 24.5.", "A polycrystal, by Hill's mean: bulk modulus 235 GPa, shear modulus 220 GPa, Young's modulus 503 GPa, Poisson's ratio 0.14."]}, "run_times": {"this_calculation": ["The learned potential PET-OMat, finite-difference Hessian to precondition DFT's relaxation, 4 runs (14 atoms): 9 to 13 s each on 4 vCPUs (Intel Xeon), summing to 43 s.", "VASP, r²SCAN relaxation in a fixed cell for the elastic constants, 4 runs (14 atoms, 6×6×6 k-mesh, 3 steps): 1.9 to 3.6 min each on 16 vCPUs (AMD EPYC), summing to 11 min.", "Together these used 3.1 vCPU-hours."]}}